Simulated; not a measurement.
{"formula": "LaCu5", "space_group": "P6/mmm", "property": "electron–phonon coupling and superconductivity", "method": {"name": "Harmonic phonons and their coupling to the electrons by linear response in r²SCAN, without spin–orbit coupling, and then the isotropic Eliashberg equations, with an assumed μ* of 0.13, the conventional value (arXiv:cond-mat/9604124), which we take at the phonons' root mean square energy", "program": "dft", "known_error": "In our tests on 39 superconductors it gave 0.3 to 5.5 times the measured transition temperature, and typically 1.3 times, on 20 its λ was typically 1.5 times the value inferred from experiment, and a few metals that hardly superconduct, or don't, got transitions of up to 12 K."}, "notes": ["The mesh of phonons stands for a supercell 12 Å wide. The electrons' smearing of 0.4 eV, with which the phonons were calculated, can hide a weak charge-density wave. For the sums over the Fermi surface, the phonons and their coupling were interpolated onto a much denser mesh.", "Our own script gets the gap at 0 K, which is Δ and not 2Δ, from the isotropic transition by Mitrović's fit, the coherence length from that gap, and the penetration depth from λ and the plasma energy, as means over directions for a crystal without defects."], "caution": "Some of these results are doubtful; see the notes after them.", "structure": {"cell": {"a": 5.156, "c": 4.052}, "sites": [["La", "1a", 0, 0, 0], ["Cu", "2c", "1/3", "2/3", 0], ["Cu", "3g", 0.5, 0, 0.5]], "relaxed_in": "r²SCAN", "starting_structure": "a calculated one from the Materials Project"}, "values": {"electron_phonon_coupling_lambda": 0.5, "lambda_by_the_element_that_moves": {"La": 0.17, "Cu": 0.33}, "three_lowest_branches_share_of_lambda_percent": 46, "most_strongly_coupled_share_of_the_zone_that_gives_half_of_lambda_percent": 40, "superconducting_temperature_K": 0.79, "superconducting_temperature_at_other_mu_star_K": {"0.10": 1.4, "0.16": 0.4}, "superconducting_temperature_anisotropic_K": 0.92, "superconducting_temperature_by_mcmillans_formula_K": 0.93, "superconducting_temperature_by_allen_and_dynes_formula_K": 0.95, "superconducting_gap_meV": 0.12, "london_penetration_depth_nm": 47, "coherence_length_nm": 580, "sommerfeld_coefficient_with_phonon_enhancement_mJ_per_K2_per_mol_of_formula_units": 13, "states_of_both_spins_at_fermi_level_per_eV_per_atom": 0.62, "plasma_energy_eV": 5.1, "root_mean_square_fermi_speed_1e6_m_per_s": 0.5, "coupling_weighted_logarithmic_mean_phonon_energy_meV": 11, "coupling_weighted_root_mean_square_phonon_energy_meV": 14, "lambda_times_mean_square_phonon_energy_meV2": 93, "phonon_energy_below_which_half_of_lambda_lies_meV": 12, "highest_phonon_energy_meV": 31}, "measured": ["Measured: Sommerfeld coefficient 2.4 mJ/(K²·mol of atoms) (Haucke compound, polycrystal, low-temperature calorimetry)."], "ground_state": {"method": "r²SCAN", "program": "dft", "energy_above_hull_meV_per_atom": 0, "magnetic_order": "none"}, "notes_on_the_results": {"notes": ["The anisotropic transition temperature is from equations that let the gap vary over the Fermi surface, and follow the density of states away from the Fermi level. At a quarter of that temperature, the middle 90% of the states at the Fermi level have gaps of 0.096 to 0.166 meV, a spread of 53% of their mean. With a transition under 1 K, that spread is unsure, and isn't among the values.", "With an eighth of the points on the mesh for the Fermi surface, λ comes out 1% higher, and the transition within 0.1 K. The full mesh's density of states is within 3% of the converged one. The phonons' own mesh wasn't refined. The phonons were calculated directly at none of the wavevectors that would double the primitive cell, so an instability there could be missed.", "The remaining notes are on the crystal's structure and ground state.", "Learned potentials relaxed some other structures of this formula and put them higher, and DFT didn't calculate them, so one may still be lower."]}, "run_times": {"this_property": ["r²SCAN single point, 2 runs (6 atoms): 14 s (150 k-points) and 14 s (1,200 k-points) on 4 vCPUs (Intel Xeon).", "r²SCAN relaxation (6 atoms, 441 k-points, 5 steps): 14 s on 4 vCPUs (Intel Xeon).", "r²SCAN DFPT electron–phonon coupling with its ground state, Boltzmann resistivity and Eliashberg equations (6 atoms, 9×9×9 k-mesh, 3×3×3 q-mesh, 20×20×20 fine k- and q-mesh): 5.9 min on 60 vCPUs (Intel Xeon).", "Together these used 5.9 vCPU-hours."]}}